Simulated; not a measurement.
{"formula": "Ta4Zn5", "space_group": "I4/mmm", "property": "optical response and colour of a metal", "method": {"name": "r²SCAN", "program": "dft", "known_error": "In our tests on 21 metals, its reflectance near 633 nm missed the measured one by 4 percentage points in the median, but by 19 to 28 in copper, TiN and AuAl₂, and in an earlier test by 38 in VN."}, "notes": ["The spectrum is that of independent particles, without local fields or spin–orbit coupling. The free electrons' damping isn't calculated, but taken as 0.1 eV. The transitions between bands are smeared by 0.1 eV, and their lifetimes, which would smooth peaks and dips, are left out.", "A reflectance is a flat surface's at normal incidence, and the colour is that of its mirror reflection in daylight. They and ε are means over polarisations. The film is free-standing and has that mean ε, and the sunlight is AM1.5G. The sphere is far smaller than the wavelength, and a value for a range is a mean over photon energy.", "The lowest plasmon is taken as the first energy at which ε₁ rises through zero with an ε₂ under 2, or under 5 if that zero is sharp. The strongest peak of energy loss can lie far higher. Over 8 eV ε₁ often grazes zero, so the plasmon can be many eV wide, and another zero could have counted. Its energy hasn't been tested against measurement."], "structure": {"cell": {"a": 9.084, "c": 3.476}, "sites": [["Ta", "8i", 0.3293, 0, 0], ["Zn", "2a", 0, 0, 0], ["Zn", "8h", 0.3292, 0.3292, 0]], "relaxed_in": "r²SCAN", "starting_structure": "a calculated one from the Open Quantum Materials Database"}, "values": {"unscreened_plasma_energy_of_free_electrons_eV": 4.64, "least_unscreened_plasma_energy_over_polarisations_eV": 3.52, "polarisation_of_plasmon_and_onset": "along c", "lowest_plasmon_eV": 17.92, "interband_onset_eV": null, "reflectance_percent": {"450 nm": 49, "550 nm": 50, "633 nm": 49, "650 nm": 50}, "permittivity_at_633_nm": {"ε1": 5.9, "ε2": 18}, "interband_ε2": {"0.5 eV": 27, "0.75 eV": 20, "1 eV": 27, "1.25 eV": 26, "1.5 eV": 23, "2 eV": 18, "3 eV": 16, "5 eV": 12}, "colour_CIELAB": {"L*": 76, "a*": 0, "b*": 1, "C*": 1}, "sunlight_absorbed_by_an_opaque_piece_percent": 45, "daylight_through_a_10_nm_film_percent": 24, "width_of_hyperbolic_range_eV": 0.0, "absorption_of_a_small_sphere_in_water_um2_per_um3": {"400 to 700 nm": 13, "700 to 1350 nm": 4.8}, "mean_interband_ε2_from_800_to_2500_nm": 24}, "ground_state": {"method": "r²SCAN", "program": "dft", "energy_above_hull_meV_per_atom": 91, "magnetic_order": "none"}, "notes_on_the_results": {"notes": ["The free electrons' plasma energy is 4.64 eV (3.5 across c and 6.3 along c). The plasmon is given for light polarised along c, where the crystal conducts best. That polarisation's ε₁ first rises through zero at 2.08 eV, but with an ε₂ of 14 that is too damped to count as a plasmon. The lowest zero that is sharp, or has little loss, is the plasmon at 17.92 eV.", "Up to 8 eV, the mean ε₂ of the transitions between bands has a local peak of 28 at 1.1 eV. For light polarised along c, the ε₂ of the transitions between bands is already over 1 at 0.3 eV, the lowest energy that is looked at, so no onset is given. A clear window, in which it stays under 1 just above the plasmon, is looked for only where the plasmon lies under 5 eV.", "At 633 nm, by axis, ε is 10 + 20i across c and −2.3 + 13i along c. Depending on the polarisation, it reflects 49% across c and 51% along c, a contrast of 2 points.", "The absorption of a small sphere of it in water has no strong, clear peak between 0.5 and 5 eV, but rises to 43 μm² per μm³ by 5 eV. The sphere's plasmon needs ε₁ near −3.5 and a small ε₂.", "From 3.84 eV to 5.31 eV, ε₁ is negative for one polarisation and positive for another, and that is the widest of several such stretches. But to count as hyperbolic it has to be larger in size than ε₂ in both, and no such range is 0.05 eV wide. Within that stretch it comes nearest at 4.76 eV, where ε is −4.2 + 13i across c and 2.6 + 11i along c."]}, "run_times": {"this_property": ["r²SCAN single point with independent-particle optics (9 atoms, 648 k-points, 122 bands, k·p interpolation between the k-points): 80 s on 4 vCPUs (AMD EPYC)."]}}